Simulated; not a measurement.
{"film": "amorphous In–Ga oxide (In:Ga = 1:2)", "defect": "one added H", "method": "Plane-wave PAW DFT in VASP 6.6.1, with the potentials In_d, Ga_d_GW, Zn, O and H, at 450 eV, in a periodic amorphous cell of about 72 metal atoms, made self-consistent at the one k-point (¼, ¼, ¼). Each run begins with a rough one in PBEsol, which in a charged cell gives a BRMIX warning, as it starts from neutral atoms. Every run is a single point at a structure that r²SCAN relaxed in our DFT code, in a cell that a learned potential had quenched. A defect's structure is a minimum from a search about one site. It needn't be the lowest there, nor its charge the stable one. The cell has one defect for about 100 O, and a uniform background cancels any charge. Its O are matched to the perfect film's by the least movement, which also names any vacant site, and a distance from the defect is from the nearest of that site and its H. r²SCAN and LAK are meta-GGAs, and HSE06 is a screened hybrid. A shift is a core electron's binding energy, as XPS sees it, less its element's mean in the perfect cell. An initial-state shift has no hole, and is that of the depth of r²SCAN's 1s level, for the metals too. A shift with the hole comes from the cost in total energy of taking an electron from one atom's O 1s, In 3d, Ga 2p or Zn 2p shell and out of the cell, while the valence electrons relax, without spin, and the atoms and the other core electrons are held. That cost less the 1s level's depth is set against its mean over eight O, or two atoms of that metal, drawn at random from the perfect cell, and the difference is added to the initial-state shift. A defect's cell is aligned with the perfect one on the levels of the half of the atoms that lie furthest from the defect. The atoms described are any hydroxyl's O, the nearest metal to any H on metal and, where electrons are trapped, the nearby metal or pair of metals whose spheres gain most s electrons in r²SCAN. Beside an H, those must also match the metals that hold the electrons in our DFT code. If that leaves no O or no metal, the most changed one is added, which is that within 4 Å whose 1s level the defect moves most, up or down. In, Ga and Zn count as bonded to O within 2.65, 2.35 and 2.5 Å, and to H within 2.45, 2.2 and 2.25, and H to O within 1.3.", "film's_making": "The film is modelled by 8 cubic, periodic and stoichiometric cells of 180 atoms, with no surface and no hydrogen of their own. A learned potential cooled each from a melt, at 10 K/ps from 1,900 to 700 K, at no pressure. r²SCAN relaxed the cells to zero pressure, though a cube keeps a shear stress of about 1 GPa, and aged them: it put a vacancy (neutral, and +2) or a proton at each O, or a hydride beside each metal atom, relaxed, undid that and relaxed again, and kept any form that was over 0.04 eV lower with no O–O or metal–metal bond. A wider search can still find lower ones. A sputtered or ALD film isn't made so, and its structure may differ.", "known_errors": "An initial-state shift can have the wrong sign beside a defect: in our first 450 or so defects, r²SCAN's hole added 0.4 to 1.0 eV at a hydroxyl, and took 0.3 to 1.0 eV from a metal with trapped electrons, 0.2 ± 0.1 from a hydride's metal and 0.1 ± 0.2 from an O beside a vacancy. Beside a charged defect that was alone, with no free carriers, the shifts would be roughly 0.2 eV higher for each positive charge and lower for each negative one, which can be 100% of them, and that isn't added. The few drawn atoms leave the zero of the shifts with a hole unsure by about 0.04 eV, or 8% of a shift of 0.5 eV. In five defects' cells, a cutoff of 600 eV or four k-points moved r²SCAN's shifts by at most 0.01 eV, or 2% of their mean size. Between gases, such shifts were within about 5% of those of PySCF with all electrons, though each metal had only two or three gases. No larger cell was tried, and no second code has repeated a film.", "lab_check": "Against hydroxyls' measured O 1s shifts in eight crystalline hydroxides and oxyhydroxides, r²SCAN's were 14% (0.16 eV) off on average, mostly too small, which passes our bar of 25%. LAK's and HSE06's were 12% off. In amorphous InGaZnO₄, ZnGa₂O₄ and ZnAl₂O₄, seven separations of O 1s from a metal's line, less the same in that metal's own oxide, were 92% (0.23 eV) off in r²SCAN, which misses that bar, though the sources themselves scatter by 0.1 to 0.3 eV. The shifts of metal–metal bonds in GaSe and InSe had the right sign and were 33% too small, but are too few for a test. No shift at a vacancy or a hydride was checked.", "series": "XPS shifts: added H atoms in amorphous In–Ga oxide (In:Ga = 1:2)", "cell": {"name": "cell 5, site 87", "atoms_with_no_defect": "In24 Ga48 O108", "side_Å": 13.04, "film's_density_g/cm³": 5.82}, "charge": "−1", "hydrogen_is": "H on metal", "atoms_within_4_Å_of_the_defect_or_described_below,_by_their_numbers_in_this_cell,_xyz_in_Å": "H 180: 0.00 0.00 0.00; Ga 60: -1.67 0.40 -0.46; In 0: 0.01 -0.25 1.94; O 72: -2.01 -0.48 1.15; O 165: -0.95 0.20 -2.18; O 154: 1.99 -0.59 1.24; O 179: -1.35 2.21 -0.13; In 12: 1.00 0.86 -2.33; O 87: 1.61 2.15 -0.75; O 79: -0.25 1.81 2.42; Ga 69: 0.25 3.14 0.07; O 131: 1.81 -2.37 -1.26; O 161: -1.47 -2.77 -1.07; In 13: 3.16 1.08 0.44; Ga 59: 0.31 -3.43 -0.96; O 132: -0.21 -2.08 3.03; O 159: -3.53 0.50 -1.17; In 15: 2.67 -2.62 0.70; O 94: 3.52 0.20 -1.47; O 86: 0.77 -3.66 0.83; O 176: 1.72 -0.69 -3.41; O 113: 2.58 1.81 2.43", "about_this_form": ["This form came from a search for H on metal, which usually isn't the lowest at this charge: in r²SCAN a hydroxyl beside a metal–metal bond is often lower."], "atoms": [{"line": "O 1s of atom 72", "is": "the most changed O within 4 Å", "neighbours_(and_how_many_O_each_metal_has)": "Ga at 1.81 Å (4 O), Ga at 1.87 Å (4 O), In at 2.17 Å (4 O)", "from_the_defect_Å": 2.36, "in_the_perfect_film": "Ga at 1.84 Å (4 O), Ga at 1.89 Å (4 O), In at 2.16 Å (5 O)", "moved_from_there_Å": 0.2, "initial-state_shift_in_r²SCAN_eV": 0.06, "of_which_the_change_from_the_perfect_film_eV": -0.75, "shift_with_the_hole_eV": {"r²SCAN": 0.16, "LAK": 0.14, "HSE06": 0.15}}, {"line": "Ga 2p of atom 60", "is": "the nearest metal to an H on metal", "neighbours": "O at 1.87, 1.87, 1.87 and 1.99 Å; H at 1.78 Å; nearest metal In at 3.00 Å", "from_the_defect_Å": 1.78, "in_the_perfect_film": "O at 1.83, 1.84, 1.84 and 1.88 Å; nearest metal Ga at 3.13 Å", "moved_from_there_Å": 0.19, "initial-state_shift_in_r²SCAN_eV": -0.04, "of_which_the_change_from_the_perfect_film_eV": -0.44, "shift_with_the_hole_eV": {"r²SCAN": -0.13, "LAK": -0.15, "HSE06": -0.13}}], "other_atoms_within_4_Å": {"columns": "the atom (and its neighbours), its distance from the defect in Å, its initial-state shift in r²SCAN, and the change in that from the perfect film, in eV", "rows": ["In 0 (4 O and 1 H, was 5 O) 1.95 0.24 -0.20", "O 165 (In2Ga) 2.39 -0.02 -0.37", "O 154 (In4) 2.41 -0.36 -0.29", "O 179 (Ga3) 2.59 0.00 -0.22", "In 12 (4 O, was 5 O) 2.68 0.28 0.01", "O 87 (In2Ga2) 2.78 0.67 0.03", "O 79 (InGa2) 3.03 0.06 -0.17", "Ga 69 (4 O) 3.15 0.24 -0.02", "O 131 (InGa2) 3.24 -0.64 -0.06", "O 161 (InGa2) 3.31 0.42 -0.03", "In 13 (6 O) 3.37 -0.34 -0.07", "Ga 59 (4 O) 3.57 -0.11 0.00", "O 132 (InGa2) 3.68 0.10 -0.04", "O 159 (Ga3) 3.75 0.44 -0.38", "In 15 (6 O) 3.81 -0.82 -0.11", "O 94 (In2Ga, was In3Ga) 3.82 -0.42 -0.11", "O 86 (InGa2) 3.83 -0.38 -0.04", "O 176 (In2Ga) 3.89 -0.34 -0.01", "O 113 (In3Ga) 3.98 -0.30 -0.12"]}, "initial-state_shifts_in_r²SCAN_of_the_cell's_108_O": {"mean_change_from_the_perfect_film_of_the_14_within_4_Å_eV": -0.18, "greatest_eV": {"here": 0.74, "at_the_same_sites_in_the_perfect_film": 0.81}, "number_over_+0.8_eV": {"here": 0, "at_the_same_sites_in_the_perfect_film": 2}}, "rough_addition_to_the_shifts_beside_the_defect_if_it_were_alone,_with_no_background_or_free_carriers,_as_a_point_charge_in_the_film's_calculated_static_permittivity_eV": -0.2, "mean_seconds_for_one_hole_on_16_vCPUs,_with_the_last_two_starting_from_r²SCAN's_orbitals": {"the start in PBEsol": 290, "r²SCAN": 398, "LAK": 491, "HSE06": 2423}, "run_times": ["r²SCAN ground state, with core levels and field gradients, in VASP, 2 runs (180 to 181 atoms): 662 to 797 s each on 16 vCPUs (Intel Xeon).", "single points with a core hole in r²SCAN, then LAK, then HSE06, in VASP, 2 runs (181 atoms): 3,553 to 3,652 s each on 16 vCPUs (Intel Xeon).", "LAK ground state, with core levels and field gradients, in VASP (181 atoms): 864 s on 16 vCPUs (Intel Xeon).", "HSE06 ground state, with core levels and field gradients, in VASP (181 atoms): 4,174 s on 16 vCPUs (AMD EPYC)."]}